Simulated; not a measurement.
{"series": "The residual resistivity of WC (WC type) with F on sites of C", "what_changes": "their number", "about": "These values are gathered from the members' own records, and the series may have further members that aren't given here. A pair of members is compared in the methods that have both. The methods disagree on it if two put it in opposite orders, each by more than any stated margin, and it's otherwise too close to tell if one is within that margin. Signs are counted likewise. A percentage is null where the mean size is within the margin. Agreement between methods doesn't show that they're right.", "quantities": [{"quantity": "the residual resistivity, in µΩ·cm", "methods_and_checks": ["The Kubo–Greenwood formula on plane-wave DFT in VASP, with our own extrapolation from an added scattering rate η to none, in three random supercells of about 200 sites, with their atoms at rest after relaxations by a learned potential and then PBEsol. The cells' scatter leaves a value unsure by several per cent or more, in all the methods alike, so close members' order is unsure. We didn't calculate whether a crystal would hold so much disorder. We compared about 680 of our results with about 3 defects for each 100 sites, in PBEsol, with the dilute limit by another method and program, which they needn't match exactly. In hosts with ample carriers, about 530 defects with no spin gave a median of 0.99 times that limit, with four fifths between 0.78 and 1.22 times, and all between 0.3 and 2.5. Another 70 weak scatterers, whose limit is under 5 µΩ·cm, gave 0.8 to 2.3 times, and 34 that were run with spin 0.2 to 1.9. In semimetals and other hosts with few carriers, 46 gave 0.1 to 3.3 times. That leaves out the cases that we call unresolved and ten whose guests lay in another place, and no larger amount was compared. The functionals share these errors, so their spread is no bound on them. This method narrowly passed its lab check on crystals. r²SCAN (or PBEsol, for three with moments) was off by a factor of 1.32 on average, where our limit for passing is 1.35, against the measured residual resistivities of 21 crystals with 2 to 26% of vacancies or solutes. It gave 0.6 to 1.3 times the measured value, but 3.5 times for one nitride whose perfect crystal is unstable. It put in the right order all ten pairs that differ only in amount, and whose measured values differ by over 20%. None had interstitials or exchanged atoms, and none was of NiAl, TiN, Ru, Mo, Rh or Ir."], "members": [{"member": "2.9 for each 100 of all its sites, which is 6% of its C sites", "note": "In r²SCAN, PBEsol and LDA the cells differ so much that the value is over 15% unsure. In r²SCAN, PBEsol and LDA a higher range of η moves the value by over 20%.", "r²SCAN": 41.9, "PBEsol": 41.1, "LDA": 40.4}, {"member": "11.8 for each 100 of all its sites, which is 24% of its C sites", "note": "In the relaxation up to 15 of a cell's atoms on sites moved by over 0.6 Å, so many of its defects may have changed their form, and the name says only how they began.", "r²SCAN": 263.0, "PBEsol": 258.0, "LDA": 254.0}], "agreement": {"margin": 2.0, "all methods": {"on_each_member's_sign": {"agree": 2, "disagree": 0}, "on_each_pair's_order": {"agree": 1, "disagree": 0}}, "PBEsol against r²SCAN": {"on_each_member's_sign": {"agree": 2, "disagree": 0}, "on_each_pair's_order": {"agree": 1, "disagree": 0}, "mean_difference": -2.9, "mean_absolute_difference_as_percent_of_the_mean_size": 1.9, "mean_absolute_difference_in_changes_between_members_as_percent_of_their_mean_size": 1.9}, "LDA against r²SCAN": {"on_each_member's_sign": {"agree": 2, "disagree": 0}, "on_each_pair's_order": {"agree": 1, "disagree": 0}, "mean_difference": -5.25, "mean_absolute_difference_as_percent_of_the_mean_size": 3.4, "mean_absolute_difference_in_changes_between_members_as_percent_of_their_mean_size": 3.4}}}]}